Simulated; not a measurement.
{"formula": "Rb2CdP2O7", "space_group": "P2_1/c", "property": "elastic stiffness", "method": {"name": "r²SCAN, from the stresses under strains of about 1% with the atoms relaxed, at 0 K", "program": "dft", "known_error": "In our tests of r²SCAN on semiconductors and insulators without moments, the bulk modulus was typically 6% from the measured one (167 crystals), and the shear modulus 4%, mostly too high (57)."}, "notes": ["The constants are the independent ones, in Voigt's notation, with x along a and y in the plane of a and b.", "The first three moduli are a polycrystal's, as Hill's means of Reuss's and Voigt's bounds, and they give the sound speeds and the Debye temperature. The hydrostatic bulk modulus is a single crystal's, in the limit of zero pressure. The minimum conductivity is Cahill's estimate of what vibrations alone would carry in the same solid fully disordered, at high temperature, and isn't the crystal's.", "An elastically stable crystal can still have unstable vibrations.", "The remaining notes are on the crystal's structure and ground state.", "The gap in r²SCAN is typically 20 to 30% too narrow, by our tests."], "values": {"bulk_modulus_GPa": 35.7, "shear_modulus_GPa": 15.2, "young_modulus_GPa": 40.0, "poisson_ratio": 0.31, "elastically_stable": true, "elastic_constants_GPa": {"C11": 85.4, "C12": 31.2, "C13": 21.4, "C22": 62.0, "C23": 19.2, "C33": 46.0, "C44": 9.3, "C55": 17.8, "C66": 13.3, "C15": -1.9, "C25": -0.9, "C35": -2.2, "C46": -1.8}, "density_g_per_cm3": 3.63, "hydrostatic_bulk_modulus_GPa": 33.9, "bulk_modulus_bounds_GPa": [33.9, 37.4], "shear_modulus_bounds_GPa": [14.3, 16.2], "universal_anisotropy_index": 0.78, "bulk_over_shear_modulus": 2.35, "young_moduli_along_x_y_z_GPa": [66.2, 47.4, 37.9], "linear_compressibilities_along_x_y_z_per_TPa": [4.48, 8.94, 16.1], "longitudinal_sound_speed_km_per_s": 3.93, "transverse_sound_speed_km_per_s": 2.05, "mean_sound_speed_km_per_s": 2.29, "debye_temperature_K": 263, "minimum_lattice_thermal_conductivity_W_per_m_K": 0.66}, "structure": {"cell": {"a": 5.391, "b": 9.946, "c": 15.614, "beta": 92.59}, "sites": [["Rb", "4e", 0.2152, 0.1553, 0.0749], ["Rb", "4e", 0.2373, 0.0204, 0.389], ["Cd", "4e", 0.2397, 0.1142, 0.8126], ["P", "4e", 0.2607, 0.7249, 0.2733], ["P", "4e", 0.2549, 0.7451, 0.5873], ["O", "4e", 0.016, 0.7037, 0.7876], ["O", "4e", 0.0893, 0.6232, 0.6001], ["O", "4e", 0.162, 0.659, 0.0189], ["O", "4e", 0.2439, 0.6646, 0.1764], ["O", "4e", 0.294, 0.6017, 0.3303], ["O", "4e", 0.4798, 0.6795, 0.782], ["O", "4e", 0.4712, 0.2082, 0.9188]], "relaxed_in": "r²SCAN", "starting_structure": "a calculated one from the Materials Project"}, "ground_state": {"method": "r²SCAN", "program": "dft", "energy_above_hull_meV_per_atom": 0, "magnetic_order": "none"}, "run_times": {"this_property": ["r²SCAN relaxation in a fixed cell for the elastic constants, 9 runs (48 atoms, 30 k-points): from 32 s (4 steps) to 98 s (7 steps) on 16 vCPUs, summing to 11 min."]}}